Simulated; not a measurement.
{"formula": "KScHBP2O9", "space_group": "P-1", "property": "band gap under pressure", "method": {"name": "r²SCAN, from cells of slightly less and more volume with the shape and atoms relaxed, at 0 K", "program": "dft", "known_error": "In our tests of r²SCAN on nine mostly stiff crystals without moments, the gap's dE/d ln V was on average 1.0 eV from the measured one and its dE/dP 7 meV per GPa, though a soft crystal's error per GPa can be many times that."}, "notes": ["The remaining notes are on the crystal's structure and ground state.", "The gap in r²SCAN is typically 20 to 30% too narrow, by our tests."], "values": {"gap_slope_with_pressure_meV_per_GPa": 55.8, "gap_slope_with_log_volume_eV": -3.02, "least_direct_gap_slope_with_log_volume_eV": -3.1, "hydrostatic_bulk_modulus_GPa": 54.1}, "structure": {"cell": {"a": 5.277, "b": 8.327, "c": 8.33, "alpha": 88.69, "beta": 79.77, "gamma": 86.8}, "sites": [["K", "2i", 0.2208, 0.3205, 0.119], ["Sc", "2i", 0.2201, 0.8027, 0.1983], ["H", "2i", 0.0911, 0.8741, 0.5222], ["B", "2i", 0.3909, 0.7289, 0.5613], ["P", "2i", 0.2868, 0.9427, 0.8068], ["P", "2i", 0.3073, 0.426, 0.7015], ["O", "2i", 0.0384, 0.998, 0.7445], ["O", "2i", 0.0614, 0.3646, 0.8], ["O", "2i", 0.2202, 0.8043, 0.4568], ["O", "2i", 0.2212, 0.8264, 0.952], ["O", "2i", 0.2432, 0.6059, 0.6647], ["O", "2i", 0.3732, 0.3387, 0.5353], ["O", "2i", 0.437, 0.0812, 0.8475], ["O", "2i", 0.4691, 0.8467, 0.6679], ["O", "2i", 0.4677, 0.5921, 0.2063]], "relaxed_in": "r²SCAN", "starting_structure": "a measured one from the Crystallography Open Database"}, "ground_state": {"method": "r²SCAN", "program": "dft", "energy_above_hull_meV_per_atom": 0, "band_gap_eV": 5.59, "magnetic_order": "none"}, "notes_on_the_results": {"notes": ["With 2% less and more volume (steps of 0.02 in ln V), and the shape and atoms relaxed, the pressure changes by +1.15 and −1.01 GPa, which is a bulk modulus of 54.1 GPa. Each 1% of volume changes a by 0.29%, b by 0.45% and c by 0.27%, and the angles too.", "The r²SCAN gap changes by +60 meV when squeezed and by −61 meV when stretched, so dE/d ln V is −3.02 eV and dE/dP is 55.8 meV per GPa.", "The least direct gap changes by +61 meV when squeezed and by −63 meV when stretched, so its dE/d ln V is −3.10 eV and its dE/dP is 57.3 meV per GPa."]}, "run_times": {"this_property": ["r²SCAN relaxation in a fixed cell, 11 runs (30 atoms, 112 k-points): from 25 s (2 steps) to 63 s (8 steps) on 16 vCPUs (AMD EPYC), summing to 8.9 min.", "r²SCAN single point with band energies, 3 runs (30 atoms, 32 k-points, bands at 69 k-points): 10 to 14 s each on 16 vCPUs (AMD EPYC), summing to 35 s.", "Together these used 2.5 vCPU-hours."]}}